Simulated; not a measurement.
{"series": "Core levels after adsorption of SiPh(OMe)3 on hydroxylated crystalline oxides", "what_changes": "the oxide", "about": "These values are gathered from the members' own records, and the series may have further members that aren't given here. A pair of members is compared in the methods that have both. The methods disagree on it if two put it in opposite orders, each by more than any stated margin, and it's otherwise too close to tell if one is within that margin. Signs are counted likewise. A percentage is null where the mean size is within the margin. Agreement between methods doesn't show that they're right.", "quantities": [{"quantity": "Si 2p3/2 binding energy from the clean face's vacuum level, in eV", "methods_and_checks": ["Plane-wave PAW DFT in VASP 6.6.1, as the difference of total energies with and without a core hole, corrected on a surface for the hole's periodic images. Each functional takes the same structure, which r²SCAN+rVV10 in our DFT code relaxed, mostly from a learned potential's proposal. Each element's binding energies are tied to one measured line, so the functionals' agreement on their size shows little, and it's their changes between members that test them. The runs have a frozen core, and on our test molecules r²SCAN's 2p shifts of Al, Si, P and S were on average 6 to 7% larger than all-electron PySCF's, by up to 0.6 eV, and some metals' were off by as large a share or more. A small shift whose initial- and final-state parts nearly cancel can be off by a larger one. A member with unlike atoms of an element gives the sort that its note names. Unless the quantity names an element, that atom can be of another element from one member to the next, as the one that binds comes first. Outside metals each face has its own zero, its vacuum level, so a change of binding energy between faces includes that of their potentials, and spectra wouldn't show it as it stands. Members can differ in their site and coverage, and their own records have the known errors."], "members": [{"member": "hydroxylated α-Al₂O₃(0001), with 15.3 bridging OH per nm²", "note": "2p3/2 of Si in SiPh(OMe)3 (which has no bond to the surface), bonded to 3 O and C; its sort is unchecked against measurements", "r²SCAN": 106.96, "HSE06": 107.02, "PBEsol": 106.82}, {"member": "α-cristobalite SiO₂(101) with 4.9 single silanols per nm²", "note": "2p3/2 of Si in SiPh(OMe)3 (which has no bond to the surface), bonded to 3 O and C; its sort is unchecked against measurements", "r²SCAN": 108.04, "HSE06": 108.1, "PBEsol": 107.9}, {"member": "hydroxylated monoclinic HfO₂(-111), with 2.3 terminal OH and 2.3 bridging OH per nm²", "note": "2p3/2 of Si in SiPh(OMe)3, bonded to 3 O and C, and to O of the surface; its sort is unchecked against measurements", "r²SCAN": 107.19, "HSE06": 107.27, "PBEsol": 107.0}], "agreement": {"margin": 0.1, "all methods": {"on_each_member's_sign": {"agree": 3, "disagree": 0}, "on_each_pair's_order": {"agree": 3, "disagree": 0}}, "HSE06 against r²SCAN": {"on_each_member's_sign": {"agree": 3, "disagree": 0}, "on_each_pair's_order": {"agree": 3, "disagree": 0}, "mean_difference": 0.0667, "mean_absolute_difference_as_percent_of_the_mean_size": 0.1, "mean_absolute_difference_in_changes_between_members_as_percent_of_their_mean_size": 1.9}, "PBEsol against r²SCAN": {"on_each_member's_sign": {"agree": 3, "disagree": 0}, "on_each_pair's_order": {"agree": 3, "disagree": 0}, "mean_difference": -0.157, "mean_absolute_difference_as_percent_of_the_mean_size": 0.1, "mean_absolute_difference_in_changes_between_members_as_percent_of_their_mean_size": 4.6}}}, {"quantity": "shift from free SiPh(OMe)3's Si bonded to 3 O and C, in eV", "methods_and_checks": ["Plane-wave PAW DFT in VASP 6.6.1, as the difference of total energies with and without a core hole, corrected on a surface for the hole's periodic images. Each functional takes the same structure, which r²SCAN+rVV10 in our DFT code relaxed, mostly from a learned potential's proposal. Each element's binding energies are tied to one measured line, so the functionals' agreement on their size shows little, and it's their changes between members that test them. The runs have a frozen core, and on our test molecules r²SCAN's 2p shifts of Al, Si, P and S were on average 6 to 7% larger than all-electron PySCF's, by up to 0.6 eV, and some metals' were off by as large a share or more. A small shift whose initial- and final-state parts nearly cancel can be off by a larger one. A member with unlike atoms of an element gives the sort that its note names. Unless the quantity names an element, that atom can be of another element from one member to the next, as the one that binds comes first. Outside metals each face has its own zero, its vacuum level, so a change of binding energy between faces includes that of their potentials, and spectra wouldn't show it as it stands. Members can differ in their site and coverage, and their own records have the known errors."], "members": [{"member": "hydroxylated α-Al₂O₃(0001), with 15.3 bridging OH per nm²", "note": "2p3/2 of Si in SiPh(OMe)3 (which has no bond to the surface), bonded to 3 O and C; counted from free SiPh(OMe)3's Si bonded to 3 O and C; its sort is unchecked against measurements", "r²SCAN": -0.16, "HSE06": -0.15, "PBEsol": -0.2}, {"member": "α-cristobalite SiO₂(101) with 4.9 single silanols per nm²", "note": "2p3/2 of Si in SiPh(OMe)3 (which has no bond to the surface), bonded to 3 O and C; counted from free SiPh(OMe)3's Si bonded to 3 O and C; its sort is unchecked against measurements", "r²SCAN": 0.92, "HSE06": 0.92, "PBEsol": 0.88}, {"member": "hydroxylated monoclinic HfO₂(-111), with 2.3 terminal OH and 2.3 bridging OH per nm²", "note": "2p3/2 of Si in SiPh(OMe)3, bonded to 3 O and C, and to O of the surface; counted from free SiPh(OMe)3's Si bonded to 3 O and C; its sort is unchecked against measurements", "r²SCAN": 0.07, "HSE06": 0.1, "PBEsol": -0.02}], "agreement": {"margin": 0.1, "all methods": {"on_each_member's_sign": {"agree": 2, "disagree": 0, "too_close_to_tell": 1}, "on_each_pair's_order": {"agree": 3, "disagree": 0}}, "HSE06 against r²SCAN": {"on_each_member's_sign": {"agree": 2, "disagree": 0, "too_close_to_tell": 1}, "on_each_pair's_order": {"agree": 3, "disagree": 0}, "mean_difference": 0.0133, "mean_absolute_difference_as_percent_of_the_mean_size": 3.5, "mean_absolute_difference_in_changes_between_members_as_percent_of_their_mean_size": 2.8}, "PBEsol against r²SCAN": {"on_each_member's_sign": {"agree": 2, "disagree": 0, "too_close_to_tell": 1}, "on_each_pair's_order": {"agree": 3, "disagree": 0}, "mean_difference": -0.0567, "mean_absolute_difference_as_percent_of_the_mean_size": 14.8, "mean_absolute_difference_in_changes_between_members_as_percent_of_their_mean_size": 4.6}}}, {"quantity": "O 1s binding energy from the clean face's vacuum level, in eV", "methods_and_checks": ["Plane-wave PAW DFT in VASP 6.6.1, as the difference of total energies with and without a core hole, corrected on a surface for the hole's periodic images. Each functional takes the same structure, which r²SCAN+rVV10 in our DFT code relaxed, mostly from a learned potential's proposal. Each element's binding energies are tied to one measured line, so the functionals' agreement on their size shows little, and it's their changes between members that test them. The runs have a frozen core, and on our test molecules r²SCAN's 2p shifts of Al, Si, P and S were on average 6 to 7% larger than all-electron PySCF's, by up to 0.6 eV, and some metals' were off by as large a share or more. A small shift whose initial- and final-state parts nearly cancel can be off by a larger one. A member with unlike atoms of an element gives the sort that its note names. Unless the quantity names an element, that atom can be of another element from one member to the next, as the one that binds comes first. Outside metals each face has its own zero, its vacuum level, so a change of binding energy between faces includes that of their potentials, and spectra wouldn't show it as it stands. Members can differ in their site and coverage, and their own records have the known errors."], "members": [{"member": "hydroxylated α-Al₂O₃(0001), with 15.3 bridging OH per nm²", "note": "1s of O in SiPh(OMe)3 (which has no bond to the surface), bonded to C and Si; its sort is unchecked against measurements", "r²SCAN": 537.46, "HSE06": 537.44, "PBEsol": 537.51}, {"member": "α-cristobalite SiO₂(101) with 4.9 single silanols per nm²", "note": "1s of O in SiPh(OMe)3 (which has no bond to the surface), bonded to C and Si; its sort is unchecked against measurements", "r²SCAN": 538.58, "HSE06": 538.56, "PBEsol": 538.65}, {"member": "hydroxylated monoclinic HfO₂(-111), with 2.3 terminal OH and 2.3 bridging OH per nm²", "note": "1s of O in SiPh(OMe)3, bonded to C and Si, and to Hf of the surface; its sort is unchecked against measurements", "r²SCAN": 537.61, "HSE06": 537.6, "PBEsol": 537.67}], "agreement": {"margin": 0.1, "all methods": {"on_each_member's_sign": {"agree": 3, "disagree": 0}, "on_each_pair's_order": {"agree": 3, "disagree": 0}}, "HSE06 against r²SCAN": {"on_each_member's_sign": {"agree": 3, "disagree": 0}, "on_each_pair's_order": {"agree": 3, "disagree": 0}, "mean_difference": -0.0167, "mean_absolute_difference_as_percent_of_the_mean_size": 0.0, "mean_absolute_difference_in_changes_between_members_as_percent_of_their_mean_size": 0.9}, "PBEsol against r²SCAN": {"on_each_member's_sign": {"agree": 3, "disagree": 0}, "on_each_pair's_order": {"agree": 3, "disagree": 0}, "mean_difference": 0.06, "mean_absolute_difference_as_percent_of_the_mean_size": 0.0, "mean_absolute_difference_in_changes_between_members_as_percent_of_their_mean_size": 1.8}}}, {"quantity": "shift from free SiPh(OMe)3's O bonded to C and Si, in eV", "methods_and_checks": ["Plane-wave PAW DFT in VASP 6.6.1, as the difference of total energies with and without a core hole, corrected on a surface for the hole's periodic images. Each functional takes the same structure, which r²SCAN+rVV10 in our DFT code relaxed, mostly from a learned potential's proposal. Each element's binding energies are tied to one measured line, so the functionals' agreement on their size shows little, and it's their changes between members that test them. The runs have a frozen core, and on our test molecules r²SCAN's 2p shifts of Al, Si, P and S were on average 6 to 7% larger than all-electron PySCF's, by up to 0.6 eV, and some metals' were off by as large a share or more. A small shift whose initial- and final-state parts nearly cancel can be off by a larger one. A member with unlike atoms of an element gives the sort that its note names. Unless the quantity names an element, that atom can be of another element from one member to the next, as the one that binds comes first. Outside metals each face has its own zero, its vacuum level, so a change of binding energy between faces includes that of their potentials, and spectra wouldn't show it as it stands. Members can differ in their site and coverage, and their own records have the known errors."], "members": [{"member": "hydroxylated α-Al₂O₃(0001), with 15.3 bridging OH per nm²", "note": "1s of O in SiPh(OMe)3 (which has no bond to the surface), bonded to C and Si; counted from free SiPh(OMe)3's O bonded to C and Si; its sort is unchecked against measurements", "r²SCAN": -0.33, "HSE06": -0.33, "PBEsol": -0.38}, {"member": "α-cristobalite SiO₂(101) with 4.9 single silanols per nm²", "note": "1s of O in SiPh(OMe)3 (which has no bond to the surface), bonded to C and Si; counted from free SiPh(OMe)3's O bonded to C and Si; its sort is unchecked against measurements", "r²SCAN": 0.79, "HSE06": 0.79, "PBEsol": 0.75}, {"member": "hydroxylated monoclinic HfO₂(-111), with 2.3 terminal OH and 2.3 bridging OH per nm²", "note": "1s of O in SiPh(OMe)3, bonded to C and Si, and to Hf of the surface; counted from free SiPh(OMe)3's O bonded to C and Si; its sort is unchecked against measurements", "r²SCAN": -0.2, "HSE06": -0.19, "PBEsol": -0.25}], "agreement": {"margin": 0.1, "all methods": {"on_each_member's_sign": {"agree": 3, "disagree": 0}, "on_each_pair's_order": {"agree": 3, "disagree": 0}}, "HSE06 against r²SCAN": {"on_each_member's_sign": {"agree": 3, "disagree": 0}, "on_each_pair's_order": {"agree": 3, "disagree": 0}, "mean_difference": 0.00333, "mean_absolute_difference_as_percent_of_the_mean_size": 0.8, "mean_absolute_difference_in_changes_between_members_as_percent_of_their_mean_size": 0.9}, "PBEsol against r²SCAN": {"on_each_member's_sign": {"agree": 3, "disagree": 0}, "on_each_pair's_order": {"agree": 3, "disagree": 0}, "mean_difference": -0.0467, "mean_absolute_difference_as_percent_of_the_mean_size": 10.6, "mean_absolute_difference_in_changes_between_members_as_percent_of_their_mean_size": 0.9}}}, {"quantity": "C 1s binding energy from the clean face's vacuum level, in eV", "methods_and_checks": ["Plane-wave PAW DFT in VASP 6.6.1, as the difference of total energies with and without a core hole, corrected on a surface for the hole's periodic images. Each functional takes the same structure, which r²SCAN+rVV10 in our DFT code relaxed, mostly from a learned potential's proposal. Each element's binding energies are tied to one measured line, so the functionals' agreement on their size shows little, and it's their changes between members that test them. The runs have a frozen core, and on our test molecules r²SCAN's 2p shifts of Al, Si, P and S were on average 6 to 7% larger than all-electron PySCF's, by up to 0.6 eV, and some metals' were off by as large a share or more. A small shift whose initial- and final-state parts nearly cancel can be off by a larger one. A member with unlike atoms of an element gives the sort that its note names. Unless the quantity names an element, that atom can be of another element from one member to the next, as the one that binds comes first. Outside metals each face has its own zero, its vacuum level, so a change of binding energy between faces includes that of their potentials, and spectra wouldn't show it as it stands. Members can differ in their site and coverage, and their own records have the known errors."], "members": [{"member": "hydroxylated α-Al₂O₃(0001), with 15.3 bridging OH per nm²", "note": "1s of C in SiPh(OMe)3 (which has no bond to the surface), bonded to 3 H and O; its sort is unchecked against measurements", "r²SCAN": 291.53, "HSE06": 291.56, "PBEsol": 291.42}, {"member": "α-cristobalite SiO₂(101) with 4.9 single silanols per nm²", "note": "1s of C in SiPh(OMe)3 (which has no bond to the surface), bonded to 3 H and O; its sort is unchecked against measurements", "r²SCAN": 292.45, "HSE06": 292.49, "PBEsol": 292.34}, {"member": "hydroxylated monoclinic HfO₂(-111), with 2.3 terminal OH and 2.3 bridging OH per nm²", "note": "1s of C in SiPh(OMe)3, bonded to 3 H and O; its sort is unchecked against measurements", "r²SCAN": 291.19, "HSE06": 291.24, "PBEsol": 291.09}], "agreement": {"margin": 0.1, "all methods": {"on_each_member's_sign": {"agree": 3, "disagree": 0}, "on_each_pair's_order": {"agree": 3, "disagree": 0}}, "HSE06 against r²SCAN": {"on_each_member's_sign": {"agree": 3, "disagree": 0}, "on_each_pair's_order": {"agree": 3, "disagree": 0}, "mean_difference": 0.04, "mean_absolute_difference_as_percent_of_the_mean_size": 0.0, "mean_absolute_difference_in_changes_between_members_as_percent_of_their_mean_size": 1.6}, "PBEsol against r²SCAN": {"on_each_member's_sign": {"agree": 3, "disagree": 0}, "on_each_pair's_order": {"agree": 3, "disagree": 0}, "mean_difference": -0.107, "mean_absolute_difference_as_percent_of_the_mean_size": 0.0, "mean_absolute_difference_in_changes_between_members_as_percent_of_their_mean_size": 0.8}}}, {"quantity": "shift from free SiPh(OMe)3's C bonded to 3 H and O, in eV", "methods_and_checks": ["Plane-wave PAW DFT in VASP 6.6.1, as the difference of total energies with and without a core hole, corrected on a surface for the hole's periodic images. Each functional takes the same structure, which r²SCAN+rVV10 in our DFT code relaxed, mostly from a learned potential's proposal. Each element's binding energies are tied to one measured line, so the functionals' agreement on their size shows little, and it's their changes between members that test them. The runs have a frozen core, and on our test molecules r²SCAN's 2p shifts of Al, Si, P and S were on average 6 to 7% larger than all-electron PySCF's, by up to 0.6 eV, and some metals' were off by as large a share or more. A small shift whose initial- and final-state parts nearly cancel can be off by a larger one. A member with unlike atoms of an element gives the sort that its note names. Unless the quantity names an element, that atom can be of another element from one member to the next, as the one that binds comes first. Outside metals each face has its own zero, its vacuum level, so a change of binding energy between faces includes that of their potentials, and spectra wouldn't show it as it stands. Members can differ in their site and coverage, and their own records have the known errors."], "members": [{"member": "hydroxylated α-Al₂O₃(0001), with 15.3 bridging OH per nm²", "note": "1s of C in SiPh(OMe)3 (which has no bond to the surface), bonded to 3 H and O; counted from free SiPh(OMe)3's C bonded to 3 H and O; its sort is unchecked against measurements", "r²SCAN": -0.61, "HSE06": -0.59, "PBEsol": -0.66}, {"member": "α-cristobalite SiO₂(101) with 4.9 single silanols per nm²", "note": "1s of C in SiPh(OMe)3 (which has no bond to the surface), bonded to 3 H and O; counted from free SiPh(OMe)3's C bonded to 3 H and O; its sort is unchecked against measurements", "r²SCAN": 0.32, "HSE06": 0.33, "PBEsol": 0.25}, {"member": "hydroxylated monoclinic HfO₂(-111), with 2.3 terminal OH and 2.3 bridging OH per nm²", "note": "1s of C in SiPh(OMe)3, bonded to 3 H and O; counted from free SiPh(OMe)3's C bonded to 3 H and O; its sort is unchecked against measurements", "r²SCAN": -0.94, "HSE06": -0.92, "PBEsol": -0.99}], "agreement": {"margin": 0.1, "all methods": {"on_each_member's_sign": {"agree": 3, "disagree": 0}, "on_each_pair's_order": {"agree": 3, "disagree": 0}}, "HSE06 against r²SCAN": {"on_each_member's_sign": {"agree": 3, "disagree": 0}, "on_each_pair's_order": {"agree": 3, "disagree": 0}, "mean_difference": 0.0167, "mean_absolute_difference_as_percent_of_the_mean_size": 2.7, "mean_absolute_difference_in_changes_between_members_as_percent_of_their_mean_size": 0.8}, "PBEsol against r²SCAN": {"on_each_member's_sign": {"agree": 3, "disagree": 0}, "on_each_pair's_order": {"agree": 3, "disagree": 0}, "mean_difference": -0.0567, "mean_absolute_difference_as_percent_of_the_mean_size": 9.1, "mean_absolute_difference_in_changes_between_members_as_percent_of_their_mean_size": 1.6}}}, {"quantity": "shift from free SiPh(OMe)3's C bonded to 2 C and Si, in eV", "methods_and_checks": ["Plane-wave PAW DFT in VASP 6.6.1, as the difference of total energies with and without a core hole, corrected on a surface for the hole's periodic images. Each functional takes the same structure, which r²SCAN+rVV10 in our DFT code relaxed, mostly from a learned potential's proposal. Each element's binding energies are tied to one measured line, so the functionals' agreement on their size shows little, and it's their changes between members that test them. The runs have a frozen core, and on our test molecules r²SCAN's 2p shifts of Al, Si, P and S were on average 6 to 7% larger than all-electron PySCF's, by up to 0.6 eV, and some metals' were off by as large a share or more. A small shift whose initial- and final-state parts nearly cancel can be off by a larger one. A member with unlike atoms of an element gives the sort that its note names. Unless the quantity names an element, that atom can be of another element from one member to the next, as the one that binds comes first. Outside metals each face has its own zero, its vacuum level, so a change of binding energy between faces includes that of their potentials, and spectra wouldn't show it as it stands. Members can differ in their site and coverage, and their own records have the known errors."], "members": [{"member": "hydroxylated α-Al₂O₃(0001), with 15.3 bridging OH per nm²", "note": "1s of C in SiPh(OMe)3 (which has no bond to the surface), bonded to 2 C and Si; counted from free SiPh(OMe)3's C bonded to 2 C and Si; its sort is unchecked against measurements", "r²SCAN": -0.31, "HSE06": -0.3, "PBEsol": -0.35}, {"member": "α-cristobalite SiO₂(101) with 4.9 single silanols per nm²", "note": "1s of C in SiPh(OMe)3 (which has no bond to the surface), bonded to 2 C and Si; counted from free SiPh(OMe)3's C bonded to 2 C and Si; its sort is unchecked against measurements", "r²SCAN": 0.78, "HSE06": 0.78, "PBEsol": 0.74}, {"member": "hydroxylated monoclinic HfO₂(-111), with 2.3 terminal OH and 2.3 bridging OH per nm²", "note": "1s of C in SiPh(OMe)3, bonded to 2 C and Si; counted from free SiPh(OMe)3's C bonded to 2 C and Si; its sort is unchecked against measurements", "r²SCAN": -0.88, "HSE06": -0.87, "PBEsol": -0.89}], "agreement": {"margin": 0.1, "all methods": {"on_each_member's_sign": {"agree": 3, "disagree": 0}, "on_each_pair's_order": {"agree": 3, "disagree": 0}}, "HSE06 against r²SCAN": {"on_each_member's_sign": {"agree": 3, "disagree": 0}, "on_each_pair's_order": {"agree": 3, "disagree": 0}, "mean_difference": 0.00667, "mean_absolute_difference_as_percent_of_the_mean_size": 1.0, "mean_absolute_difference_in_changes_between_members_as_percent_of_their_mean_size": 0.6}, "PBEsol against r²SCAN": {"on_each_member's_sign": {"agree": 3, "disagree": 0}, "on_each_pair's_order": {"agree": 3, "disagree": 0}, "mean_difference": -0.03, "mean_absolute_difference_as_percent_of_the_mean_size": 4.6, "mean_absolute_difference_in_changes_between_members_as_percent_of_their_mean_size": 1.8}}}, {"quantity": "shift from free SiPh(OMe)3's C bonded to H and 2 C, in eV", "methods_and_checks": ["Plane-wave PAW DFT in VASP 6.6.1, as the difference of total energies with and without a core hole, corrected on a surface for the hole's periodic images. Each functional takes the same structure, which r²SCAN+rVV10 in our DFT code relaxed, mostly from a learned potential's proposal. Each element's binding energies are tied to one measured line, so the functionals' agreement on their size shows little, and it's their changes between members that test them. The runs have a frozen core, and on our test molecules r²SCAN's 2p shifts of Al, Si, P and S were on average 6 to 7% larger than all-electron PySCF's, by up to 0.6 eV, and some metals' were off by as large a share or more. A small shift whose initial- and final-state parts nearly cancel can be off by a larger one. A member with unlike atoms of an element gives the sort that its note names. Unless the quantity names an element, that atom can be of another element from one member to the next, as the one that binds comes first. Outside metals each face has its own zero, its vacuum level, so a change of binding energy between faces includes that of their potentials, and spectra wouldn't show it as it stands. Members can differ in their site and coverage, and their own records have the known errors."], "members": [{"member": "hydroxylated α-Al₂O₃(0001), with 15.3 bridging OH per nm²", "note": "1s of C in SiPh(OMe)3 (which has no bond to the surface), bonded to H and 2 C; counted from free SiPh(OMe)3's C bonded to H and 2 C (the mean of 5 such atoms, at 290.14 eV in r²SCAN, which lie from 290.06 to 290.19); its sort is unchecked against measurements", "r²SCAN": -0.42, "HSE06": -0.4, "PBEsol": -0.46}, {"member": "α-cristobalite SiO₂(101) with 4.9 single silanols per nm²", "note": "1s of C in SiPh(OMe)3 (which has no bond to the surface), bonded to H and 2 C; counted from free SiPh(OMe)3's C bonded to H and 2 C (the mean of 5 such atoms, at 290.14 eV in r²SCAN, which lie from 290.06 to 290.19); its sort is unchecked against measurements", "r²SCAN": 0.82, "HSE06": 0.83, "PBEsol": 0.78}, {"member": "hydroxylated monoclinic HfO₂(-111), with 2.3 terminal OH and 2.3 bridging OH per nm²", "note": "1s of C in SiPh(OMe)3, bonded to H and 2 C; counted from free SiPh(OMe)3's C bonded to H and 2 C (the mean of 5 such atoms, at 290.14 eV in r²SCAN, which lie from 290.06 to 290.19); its sort is unchecked against measurements", "r²SCAN": -0.76, "HSE06": -0.76, "PBEsol": -0.79}], "agreement": {"margin": 0.1, "all methods": {"on_each_member's_sign": {"agree": 3, "disagree": 0}, "on_each_pair's_order": {"agree": 3, "disagree": 0}}, "HSE06 against r²SCAN": {"on_each_member's_sign": {"agree": 3, "disagree": 0}, "on_each_pair's_order": {"agree": 3, "disagree": 0}, "mean_difference": 0.01, "mean_absolute_difference_as_percent_of_the_mean_size": 1.5, "mean_absolute_difference_in_changes_between_members_as_percent_of_their_mean_size": 1.3}, "PBEsol against r²SCAN": {"on_each_member's_sign": {"agree": 3, "disagree": 0}, "on_each_pair's_order": {"agree": 3, "disagree": 0}, "mean_difference": -0.0367, "mean_absolute_difference_as_percent_of_the_mean_size": 5.5, "mean_absolute_difference_in_changes_between_members_as_percent_of_their_mean_size": 0.6}}}]}